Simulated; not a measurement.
{"formula": "MnPS3", "space_group": "R-3", "property": "lattice thermal conductivity", "of": {"temperature_K": 600}, "method": {"name": "the phonons' Boltzmann equation with three-phonon, four-phonon and isotope scattering but none by spins, and wave-like tunnelling between branches, on forces from r²SCAN+rVV10", "program": "The DFT code, phono3py 4.13 and FourPhonon 1.3, with our own scripts for the force constants", "known_error": "In our test of r²SCAN+rVV10 near 300 K on 14 crystals of layers or chains, and none of molecules, it was typically a factor of 1.4 from the measured value, and mostly too high. None of those was a metal or a magnet, or held hydrogen."}, "notes": ["The crystal is taken as perfectly ordered, and any mixing of its elements on one kind of site, as in a solid solution, would usually lower the conductivity, and greatly if their masses differ widely.", "The conductivity is a mean over directions, for the perfect lattice as it is at 0 K, whether or not that survives to this temperature.", "The force constants were fitted to the forces in 142 randomly displaced supercells, with Born charges found by perturbation theory with PBEsol+U, on the crystal as relaxed in that, with a U of 3.9 eV on Mn.", "Across weak bonds the value is the least sure: in three layered crystals, other random supercells moved it by 11 to 24%, and the ratio of the best direction to the worst by up to 37%.", "The forces are those of the antiferromagnetic state that was calculated, at 0 K. Heat that the spins carry is left out, and so is their scattering of phonons. That scattering would lower the lattice's part, above all where the spins are disordered. In our test at 300 K, MnF₂, MnO and MnTe, and NiO and Fe₂O₃ with a U, came out at 0.7 to 1.4 times their measured conductivities, but Cr₂O₃ at 3.4 times.", "The strongest bonds set the cubic forces' share, which says little of a loosely held atom.", "The carriers' medians are weighted by the heat that each mode carries, and that of the free path needn't be the product of the other two. These medians follow whichever modes still carry the heat, so more scattering can raise them.", "The carriers' speed along a direction is only its part that way, and the figures that name no direction are of the mean.", "Branches are counted from the lowest at each wavevector.", "The phonons' mesh has 1,089 wavevectors, and a listed mode's share of the heat is that of all its equivalent wavevectors together. The modes nearest Γ also stand for the longer waves that the mesh misses, so their shares, and those of the lowest frequencies, depend on the mesh.", "Tunnelling between branches is in the conductivity, and is left out of the shares of the heat and of the medians.", "The heat capacity and the diffusivity too are the vibrations' alone.", "Wavevectors q are in the reciprocal axes of the conventional cell.", "The remaining notes are on the crystal's structure and ground state.", "Without a U, the gap in r²SCAN+rVV10 of a compound with moments on an open d shell can be several times too narrow.", "r²SCAN+rVV10 can choose the wrong magnetic order, or give one to a crystal that really has none."], "caution": "Some of these results are doubtful; see the notes after them.", "structure": {"cell": {"a": 6.033, "c": 19.335}, "sites": [["Mn", "6c", 0, 0, 0.1671], ["P", "6c", 0, 0, 0.4431], ["S", "18f", 0.0014, 0.3263, 0.5835]], "relaxed_in": "r²SCAN+rVV10", "starting_structure": "a calculated one from the Alexandria database"}, "values": {"conductivity_W_per_m_K": 2.3, "conductivity_by_axis_W_per_m_K": {"a": 3.0, "b": 3.0, "c": 0.84}, "isotopically_pure_conductivity_W_per_m_K": 2.3, "conductivity_in_100_nm_grains_W_per_m_K": 1.8, "conductivity_by_axis_within_one_100_nm_grain_W_per_m_K": {"a": 2.4, "b": 2.4, "c": 0.55}, "frequency_below_which_heat_is_carried_in_100_nm_grains_cm-1": {"50%": 58, "90%": 112}, "percent_of_heat_by_the_lowest_three_branches_in_100_nm_grains": 77, "lattice_thermal_diffusivity_mm2_per_s": 1.2, "isochoric_heat_capacity_MJ_per_m3_K": 1.95, "heat_carriers": {"median_free_path_nm": 21, "median_speed_km_per_s": 3.2, "median_lifetime_ps": 6.0, "percent_of_heat_capacity_that_carries_half_the_heat": 0.92}, "heat_carriers_along_the_best_direction": {"median_speed_km_per_s": 2.9, "median_lifetime_ps": 5.0, "percent_of_heat_capacity_that_carries_half_the_heat": 0.56}, "heat_carriers_along_the_worst_direction": {"median_speed_km_per_s": 1.9, "median_lifetime_ps": 21, "percent_of_heat_capacity_that_carries_half_the_heat": 0.06}, "frequency_below_which_heat_is_carried_cm-1": {"50%": 45, "90%": 105}, "percent_of_heat_by_frequency_cm-1": {"0 to 20": 5, "20 to 40": 35, "40 to 60": 23, "60 to 80": 17, "80 to 100": 10, "100 to 120": 3, "120 to 140": 2, "over 140": 5}, "percent_of_heat_by_branch": {"1": 24, "2": 26, "3": 31, "4": 10, "5": 1, "6": 1, "7 to 30": 7}, "modes_that_carry_the_most_heat": [{"branch": 3, "at": "q = (1/11, 0, 0)", "equivalent_wavevectors": 6, "frequency_cm-1": 35, "speed_km_per_s": 5.9, "lifetime_ps": 15, "percent_of_heat": 5.3}, {"branch": 3, "at": "q = (1/11, 0, 1/3)", "equivalent_wavevectors": 6, "frequency_cm-1": 37, "speed_km_per_s": 5.6, "lifetime_ps": 12, "percent_of_heat": 3.5}, {"branch": 3, "at": "q = (0, 1/11, 1/3)", "equivalent_wavevectors": 6, "frequency_cm-1": 37, "speed_km_per_s": 5.6, "lifetime_ps": 12, "percent_of_heat": 3.4}, {"branch": 2, "at": "q = (1/11, 0, 0)", "equivalent_wavevectors": 6, "frequency_cm-1": 21, "speed_km_per_s": 3.5, "lifetime_ps": 20, "percent_of_heat": 2.5}, {"branch": 1, "at": "q = (0, 1/11, 1/3)", "equivalent_wavevectors": 6, "frequency_cm-1": 20, "speed_km_per_s": 2.7, "lifetime_ps": 35, "percent_of_heat": 2.2}, {"branch": 3, "at": "q = (0, 0, 1/3)", "equivalent_wavevectors": 2, "frequency_cm-1": 19, "speed_km_per_s": 3.2, "lifetime_ps": 57, "percent_of_heat": 2.1}, {"branch": 1, "at": "q = (1/11, 0, 1/3)", "equivalent_wavevectors": 6, "frequency_cm-1": 20, "speed_km_per_s": 2.7, "lifetime_ps": 30, "percent_of_heat": 1.9}, {"branch": 2, "at": "q = (0, 1/11, 1/3)", "equivalent_wavevectors": 6, "frequency_cm-1": 22, "speed_km_per_s": 3.3, "lifetime_ps": 18, "percent_of_heat": 1.7}], "heat_capacity_weighted_anharmonic_linewidth_percent_of_frequency": 4.5, "cubic_forces_at_classical_thermal_displacements_percent_of_harmonic": 23, "four_phonon_percent_of_heat_carrying_phonons_scattering": 14, "tunnelling_percent_of_conductivity": 10}, "ground_state": {"method": "r²SCAN+rVV10", "program": "dft", "energy_above_hull_meV_per_atom": 0, "magnetic_order": "antiferromagnetic"}, "notes_on_the_results": {"notes": ["The conductivity would be 20% higher without four-phonon scattering, and 3% lower in the relaxation-time approximation.", "Our own correction for the longest sound waves, which phono3py's mesh samples poorly, gives 10% of the conductivity.", "The grains' walls are taken to scatter every phonon. The conductivity in grains includes 0.22 W/(m K) of tunnelling, which was calculated again with the walls' scattering added to the modes' widths. The values by axis within one grain include tunnelling.", "Tunnelling isn't calculated again for the mean values without four-phonon scattering and with one isotope of each element, but is held at 0.22 W/(m K).", "By the fitted force constants, the lowest optical mode at Γ is 79 cm⁻¹, with 70% of its kinetic energy on Mn and 30% on S; and the lowest mode of the waves that double the cell, at q = (0, 0, 3/2), is 28 cm⁻¹, moving the atoms mostly perpendicular to c, with 51% of its kinetic energy on S, 33% on Mn and 17% on P. Under 40 cm⁻¹ the fit can be off by tens of cm⁻¹, and can hide a weak instability. A mode can be low because its atoms are heavy, so these shares needn't show which atom is held most loosely.", "At 600 K its phonons are strongly damped. Heat then also shifts their frequencies, which is left out, and can change the value by a third or more.", "A separate calculation of its harmonic spectrum, by frozen waves, found no imaginary mode at its own wavevectors."]}, "run_times": {"this_property": ["Drawing of randomly displaced supercells: 1 s on 4 vCPUs (AMD EPYC).", "r²SCAN+rVV10 single point, 146 runs (spin-polarised): from 10 s (40 atoms, 9 k-points) to 28 s (50 atoms, 9 k-points) on 16 vCPUs (AMD EPYC), summing to 38 min.", "PBEsol+U single point (10 atoms, 4×4×4 k-mesh, spin-polarised): 9 s on 4 vCPUs (AMD EPYC).", "PBEsol+U relaxation (10 atoms, 4×4×4 k-mesh, spin-polarised, 7 steps): 28 s on 4 vCPUs (AMD EPYC).", "PBEsol+U relaxation (10 atoms, 196 k-points, spin-polarised, 2 steps): 8 s on 16 vCPUs (AMD EPYC).", "PBEsol+U single point with band energies, 3 runs (10 atoms, 196 k-points, spin-polarised): from 10 s to 12 s (both of those: bands at 45 k-points) on 16 vCPUs (AMD EPYC), summing to 33 s.", "PBEsol+U DFPT permittivity and Born charges with their ground state (10 atoms, 81 k-points, further k-points of its own for the field's response, spin-polarised): 23 s on 16 vCPUs (AMD EPYC).", "phono3py and FourPhonon, phonon Boltzmann transport with three-phonon scattering and randomly sampled four-phonon processes, after a fit of force constants to given forces (10 atoms, 1,089 three-phonon q-points): 4.0 min on 16 vCPUs (AMD EPYC).", "Together these used 11 vCPU-hours."]}}